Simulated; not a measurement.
{"formula": "SrPt4B", "space_group": "P6/mmm", "property": "plasma frequency and Fermi velocity", "method": {"name": "r²SCAN", "program": "The DFT code and BoltzTraP2 26.3.1", "known_error": "In our tests on 28 metals, its plasma frequencies missed the measured ones by 13% in the median and were mostly too high, most of all in the magnets Fe and FeSn, at 1.7 and 2.6 times the measured."}, "notes": ["BoltzTraP2 interpolated the bands from 231 irreducible k-points. The sums over the Fermi surface are at 300 K, without spin–orbit coupling. The plasma frequency is Drude's, unscreened. All electrons are taken to have one mean free path λ, which isn't calculated. Correlations that make electrons heavier are left out."], "values": {"plasma_frequency_eV": 4.11, "rms_fermi_velocity_1e5_m_per_s": 5.02, "resistivity_times_mean_free_path_1e-16_ohm_m2": 15.6, "lowest_plasma_frequency_eV": 3.45, "highest_plasma_frequency_eV": 5.18, "resistivity_times_mean_free_path_along_best_axis_1e-16_ohm_m2": 10.7, "resistivity_times_mean_free_path_along_worst_axis_1e-16_ohm_m2": 20.3}, "structure": {"cell": {"a": 5.544, "c": 7.534}, "sites": [["Sr", "1a", 0, 0, 0], ["Sr", "1b", 0, 0, 0.5], ["Pt", "2c", "1/3", "2/3", 0], ["Pt", "6i", 0.5, 0, 0.3018], ["B", "2d", "1/3", "2/3", 0.5]], "relaxed_in": "r²SCAN", "starting_structure": "a calculated one, made by putting other elements into a structure from the Materials Project or the Crystallography Open Database and relaxing it with the learned potential PET-OMat"}, "ground_state": {"method": "r²SCAN", "program": "dft", "energy_above_hull_meV_per_atom": 0, "magnetic_order": "none"}, "notes_on_the_results": {"notes": ["The plasma frequency is 3.45 eV in the ab plane and 5.18 along c, with a root mean square of 4.11. On their own k-mesh, these sums have 0.43 states per eV and atom at the Fermi level.", "The resistivity times λ is 20.3 × 10⁻¹⁶ Ω m² in the ab plane and 10.7 along c, with a harmonic mean of 15.6."]}, "run_times": {"this_property": ["r²SCAN single point with band energies (12 atoms, 294 k-points, bands at 48 k-points): 32 s on 4 vCPUs (AMD EPYC).", "r²SCAN single point with band energies, 4 runs (12 atoms, 294 k-points): from 11 s (bands at 95 k-points) to 23 s (bands at 320 k-points) on 16 vCPUs (AMD EPYC), summing to 66 s.", "BoltzTraP2, band interpolation and Boltzmann transport, 3 runs (12 atoms, 7 bands): from 5 s (48 irreducible k-points) to 6 s (231 irreducible k-points) on 4 vCPUs (Intel Xeon), summing to 17 s.", "Together these used 21 vCPU-minutes."]}}